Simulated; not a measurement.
{"material": "amorphous SiO₂/largely crystalline HfO₂ with an oxide layer of 75% Ce and 25% Nb", "family": "dipole layers between amorphous silica and largely crystalline hafnia", "design": {"dopant": "Nb", "codopant": "Ce", "share": 75}, "added_cations_1e14_per_cm2": {"Ce": 5.44, "Nb": 1.81}, "method": "Learned potentials made this structure. NEP89 quenched the two films, and PET-MAD relaxed them, and then, with every mass set to 25 u, melted the middle of the stack at 5000 K, held it at 3200 K for 4.5 ps, cooled it to 1400 K in 9 ps and then to 100 K, and relaxed it. r²SCAN at 500 eV (PAW, Γ point, dipole correction) then relaxed it for up to 12 steps, towards 0.12 eV/Å. Atoms tagged 0 stayed where the potentials put them, and those tagged 2 moved as one body. The undoped stacks' and crystalline oxides' values were calculated beforehand in the DFT code, with the same PAW files. A threshold shift is the vacuum step of a blank, which is the same stack with a layer of HfO₂, less this stack's.", "check_against_measurements": "This method missed its check: for six elements, differences between mean shifts were 0.32 V off, where 0.25 was allowed and predicting no change gives 0.44. That supports a large change's direction, and not its size. The other quantities are unchecked. No measured shift was compared for Ce. No measured shift was compared for Nb.", "limits": "There is no silicon channel, gate metal or fixed charge, and the layer was put at the interface by hand. The potentials have no explicit long-range electrostatics. PET-MAD's energies favour large dipoles more than r²SCAN's do, so it probably exaggerates differences between layers. The slab's free faces can set its gap. The melt's height is fixed by an assumed volume for each oxide, which the added thickness mostly repeats.", "note": "This is one small glass. Its step scatters from glass to glass by 0.6 to 1.2 V, depending on the layer, so only the mean of many is a prediction. A state's shares are as the DFT code divides it among the atoms, and another division would give other shares.", "zero_of_the_shifts": "The blank only adds HfO₂ to HfO₂, which should shift nothing, yet its vacuum step lies 0.26 ± 0.05 V from that of the stack with no layer, for an unknown cause. So the zero of these shifts is unsure by about that much, and those from the blank were mostly more negative than the measured ones.", "threshold_shift_of_all_cells_V": {"mean": -0.548, "standard_error": 0.058, "cells": 121, "mean_from_the_stack_with_no_layer": -0.285}, "left_out_of_the_mean_because": "the gap was under 0.2 eV", "r2SCAN": {"vacuum_step_hafnia_less_silica_eV": -0.26, "slab_gap_eV": 0.086, "highest_filled_state_shares": {"Si": 0.0, "O": 0.95, "Hf": 0.05, "Ce": 0.0, "Nb": 0.0}, "lowest_empty_state_shares": {"Si": 0.0, "O": 0.03, "Hf": 0.0, "Ce": 0.97, "Nb": 0.0}, "threshold_shift_V": -1.341, "largest_force_left_eV_per_angstrom": 0.103, "dopants": {"Ce": {"effective_coordination_number": 4.76, "oxygen_bond_angstrom": 2.229, "share_of_its_oxygens_on_Si": 0.31, "share_of_its_oxygens_on_Hf": 0.54}, "Nb": {"effective_coordination_number": 4.9, "oxygen_bond_angstrom": 1.934, "share_of_its_oxygens_on_Si": 0.2, "share_of_its_oxygens_on_Hf": 0.4}}, "Si_O_Si_bridges": 43, "oxygens_on_one_Si": 10, "O_O_bonds": 0}, "structure_from_the_learned_potentials": {"cell_angstrom": [10.5, 10.5, 30.0], "elements": "Si Si Si Si O Si O O O O O O O O Si O Si O O O O Si Si O Si O Si Si O Si O Si O O Si O O Si Si O Si O O O Si O Si O O O O O O O O Si O O O Si O O O O O O Si O O O Si O O O O Hf Hf Hf O O Hf O Hf O Hf O O Hf O O Hf Hf O O Hf Hf O O Hf Hf O O O O Hf O O Hf O Hf O O Hf O O O O O O O Hf O O O O Hf Hf O O O O O Hf Hf O O O O O O O O Hf Hf O Ce O O Ce O O Ce Nb O O O O Ce O O Nb O O O O O Ce Ce O", "tags": "1011010101001010100110011001000000101001000111001101111100101101010111101222222221111221111221211111112211122121212122121112112122111222121222221111111111111111111111111", "positions_angstrom": [[6.853, 4.433, 14.975], [0.029, 0.477, 6.486], [5.198, 1.138, 11.389], [1.397, 1.085, 10.163], [0.359, 4.674, 5.847], [9.597, 2.762, 11.17], [9.82, 3.483, 7.869], [9.164, 1.352, 11.864], [0.684, 6.24, 8.057], [8.457, 6.819, 15.772], [0.181, 1.954, 5.835], [3.672, 9.9, 8.138], [0.177, 7.473, 10.248], [10.15, 7.222, 5.858], [4.48, 3.848, 9.803], [7.643, 7.976, 5.936], [10.36, 6.088, 9.432], [6.54, 6.491, 7.734], [8.519, 3.264, 5.566], [6.773, 0.84, 11.519], [3.004, 8.564, 14.742], [5.299, 6.483, 8.746], [2.772, 0.63, 7.537], [1.21, 8.762, 12.33], [8.18, 0.103, 11.455], [7.267, 3.893, 7.788], [9.726, 9.904, 9.007], [1.863, 4.866, 11.321], [4.418, 3.445, 8.238], [9.18, 8.419, 6.363], [9.658, 9.838, 5.687], [4.358, 3.107, 6.667], [4.987, 6.878, 5.655], [2.139, 1.494, 8.765], [0.269, 3.921, 13.684], [1.559, 10.446, 6.695], [8.13, 4.882, 14.104], [0.732, 6.16, 6.427], [6.57, 6.749, 6.146], [5.15, 7.978, 9.4], [3.713, 6.039, 6.318], [9.44, 8.628, 7.982], [3.912, 6.239, 7.922], [5.061, 2.568, 10.62], [4.066, 9.19, 9.561], [2.225, 6.425, 11.579], [8.556, 4.02, 8.743], [9.779, 0.637, 7.931], [4.682, 1.135, 12.927], [10.468, 2.674, 14.705], [2.232, 6.563, 5.925], [0.435, 2.36, 10.396], [5.368, 5.248, 9.828], [8.47, 9.712, 12.738], [8.443, 3.208, 10.127], [9.143, 6.124, 14.45], [7.074, 5.351, 5.495], [8.817, 5.601, 9.066], [9.664, 3.688, 12.475], [9.993, 3.36, 6.258], [0.506, 4.931, 10.387], [4.657, 10.34, 10.543], [3.708, 4.437, 5.97], [0.549, 10.181, 9.895], [3.584, 1.677, 6.578], [1.612, 4.108, 12.74], [7.146, 3.866, 6.164], [3.04, 4.16, 10.475], [2.722, 8.544, 10.187], [8.455, 9.977, 10.001], [1.572, 7.825, 11.066], [5.812, 2.971, 5.934], [2.882, 2.288, 14.547], [0.683, 6.647, 24.452], [7.686, 6.646, 24.445], [4.186, 0.028, 22.974], [5.935, 2.692, 24.075], [7.685, 0.03, 22.976], [5.935, 4.163, 22.682], [9.438, 6.691, 22.489], [9.434, 2.692, 24.081], [2.29, 0.861, 11.459], [4.113, 9.782, 19.118], [4.58, 3.196, 16.553], [0.784, 9.401, 19.269], [5.937, 6.69, 22.489], [9.436, 4.163, 22.691], [10.166, 8.939, 13.644], [0.949, 0.116, 14.216], [2.611, 8.33, 19.148], [7.283, 9.562, 19.473], [7.686, 5.278, 22.972], [7.681, 3.84, 24.502], [0.698, 5.394, 20.797], [0.686, 5.28, 22.977], [7.558, 4.332, 18.533], [4.143, 5.972, 20.775], [7.921, 7.921, 20.39], [0.78, 4.002, 18.95], [2.364, 1.644, 20.451], [5.483, 8.456, 19.862], [2.412, 0.516, 18.748], [2.432, 1.443, 22.492], [2.434, 9.416, 22.691], [9.377, 1.448, 20.218], [0.726, 0.24, 20.806], [9.31, 10.205, 18.964], [0.683, 0.03, 22.977], [5.937, 1.44, 22.492], [6.066, 6.508, 20.272], [2.432, 6.694, 22.494], [0.526, 2.724, 20.494], [4.185, 5.278, 22.973], [10.492, 2.15, 18.049], [4.187, 6.645, 24.447], [0.332, 7.945, 15.294], [9.434, 9.414, 22.686], [4.186, 3.837, 24.5], [3.952, 0.299, 20.841], [5.936, 9.412, 22.685], [3.788, 4.42, 18.043], [7.756, 0.329, 20.892], [7.722, 5.374, 20.764], [0.685, 1.397, 24.452], [8.099, 2.667, 19.403], [9.493, 6.636, 20.245], [2.435, 2.692, 24.078], [4.016, 6.166, 16.988], [7.684, 9.088, 24.502], [0.682, 9.09, 24.503], [0.608, 7.958, 20.722], [9.528, 5.042, 18.776], [2.268, 6.705, 20.38], [2.434, 7.942, 24.079], [4.186, 9.087, 24.501], [0.686, 3.84, 24.505], [9.13, 10.219, 15.197], [7.686, 1.397, 24.451], [2.925, 3.315, 19.587], [4.184, 1.395, 24.446], [2.435, 4.164, 22.688], [9.435, 1.443, 22.495], [5.936, 7.94, 24.075], [9.434, 7.941, 24.075], [0.964, 9.647, 17.181], [8.42, 1.464, 14.339], [2.108, 5.624, 18.658], [0.068, 5.287, 14.534], [6.061, 6.963, 16.498], [7.286, 9.029, 17.42], [5.57, 4.551, 19.033], [2.76, 10.464, 13.419], [4.654, 2.21, 15.019], [6.272, 3.128, 14.189], [4.144, 0.468, 15.691], [7.008, 6.444, 18.376], [5.762, 0.233, 18.411], [1.28, 1.631, 16.524], [1.964, 3.505, 17.191], [6.624, 1.12, 15.595], [5.801, 10.098, 16.419], [9.299, 7.18, 13.254], [7.322, 4.136, 16.529], [5.764, 5.61, 14.942], [6.091, 8.798, 15.182], [4.378, 8.873, 17.197], [2.412, 7.84, 16.441], [9.404, 8.637, 16.807], [10.189, 7.653, 18.496]]}, "structure_after_r2SCAN": {"cell_angstrom": [10.5, 10.5, 30.0], "elements": "Si Si Si Si O Si O O O O O O O O Si O Si O O O O Si Si O Si O Si Si O Si O Si O O Si O O Si Si O Si O O O Si O Si O O O O O O O O Si O O O Si O O O O O O Si O O O Si O O O O Hf Hf Hf O O Hf O Hf O Hf O O Hf O O Hf Hf O O Hf Hf O O Hf Hf O O O O Hf O O Hf O Hf O O Hf O O O O O O O Hf O O O O Hf Hf O O O O O Hf Hf O O O O O O O O Hf Hf O Ce O O Ce O O Ce Nb O O O O Ce O O Nb O O O O O Ce Ce O", "tags": "1011010101001010100110011001000000101001000111001101111100101101010111101222222221111221111221211111112211122121212122121112112122111222121222221111111111111111111111111", "positions_angstrom": [[6.669, 4.462, 14.747], [0.029, 0.477, 6.486], [5.172, 1.136, 11.353], [1.396, 1.072, 10.155], [0.359, 4.674, 5.847], [9.56, 2.73, 11.134], [9.82, 3.483, 7.869], [9.15, 1.338, 11.884], [0.684, 6.24, 8.057], [8.21, 6.851, 15.537], [0.181, 1.954, 5.835], [3.672, 9.9, 8.138], [0.162, 7.471, 10.22], [10.15, 7.222, 5.858], [4.467, 3.86, 9.8], [7.643, 7.976, 5.936], [10.355, 6.079, 9.42], [6.54, 6.491, 7.734], [8.519, 3.264, 5.566], [6.764, 0.899, 11.492], [2.867, 8.369, 14.596], [5.299, 6.483, 8.746], [2.772, 0.63, 7.537], [1.147, 8.757, 12.268], [8.14, 0.111, 11.452], [7.267, 3.893, 7.788], [9.726, 9.904, 9.007], [1.841, 4.869, 11.314], [4.418, 3.445, 8.238], [9.18, 8.419, 6.363], [9.658, 9.838, 5.687], [4.358, 3.107, 6.667], [4.987, 6.878, 5.655], [2.139, 1.494, 8.765], [0.13, 3.927, 13.598], [1.559, 10.446, 6.695], [7.916, 4.946, 13.848], [0.732, 6.16, 6.427], [6.57, 6.749, 6.146], [5.155, 7.979, 9.391], [3.713, 6.039, 6.318], [9.44, 8.628, 7.982], [3.912, 6.239, 7.922], [5.032, 2.565, 10.604], [4.066, 9.179, 9.549], [2.203, 6.429, 11.578], [8.556, 4.02, 8.743], [9.779, 0.637, 7.931], [4.661, 1.082, 12.888], [10.269, 2.625, 14.535], [2.232, 6.563, 5.925], [0.416, 2.33, 10.401], [5.364, 5.249, 9.826], [8.345, 9.731, 12.762], [8.41, 3.147, 10.082], [8.956, 6.145, 14.255], [7.074, 5.351, 5.495], [8.817, 5.601, 9.066], [9.571, 3.756, 12.354], [9.993, 3.36, 6.258], [0.518, 4.92, 10.345], [4.668, 10.321, 10.528], [3.708, 4.437, 5.97], [0.557, 10.166, 9.876], [3.584, 1.677, 6.578], [1.514, 4.143, 12.734], [7.146, 3.866, 6.164], [3.037, 4.163, 10.497], [2.727, 8.54, 10.194], [8.464, 9.975, 10.017], [1.554, 7.809, 11.027], [5.812, 2.971, 5.934], [2.746, 2.289, 14.322], [0.34, 6.574, 24.227], [7.343, 6.574, 24.22], [3.843, -0.045, 22.75], [5.592, 2.62, 23.85], [7.342, -0.043, 22.751], [5.592, 4.09, 22.457], [9.094, 6.619, 22.264], [9.091, 2.62, 23.857], [2.304, 0.822, 11.431], [3.781, 9.729, 18.93], [4.381, 3.22, 16.362], [0.452, 9.316, 19.119], [5.593, 6.618, 22.264], [9.093, 4.091, 22.466], [10.104, 8.952, 13.537], [0.954, 0.02, 14.209], [2.292, 8.262, 18.944], [6.957, 9.463, 19.304], [7.343, 5.205, 22.747], [7.338, 3.768, 24.277], [0.371, 5.315, 20.549], [0.342, 5.207, 22.753], [7.292, 4.278, 18.328], [3.799, 5.888, 20.523], [7.576, 7.842, 20.228], [0.464, 3.932, 18.673], [2.033, 1.606, 20.242], [5.142, 8.362, 19.608], [2.111, 0.489, 18.52], [2.089, 1.371, 22.268], [2.091, 9.343, 22.466], [9.031, 1.366, 20.03], [0.397, 0.196, 20.588], [8.988, 10.137, 18.777], [0.34, -0.042, 22.753], [5.594, 1.368, 22.267], [5.727, 6.429, 20.057], [2.088, 6.622, 22.269], [0.19, 2.65, 20.198], [3.842, 5.206, 22.748], [10.186, 2.104, 17.72], [3.844, 6.572, 24.223], [0.115, 7.937, 15.168], [9.091, 9.342, 22.461], [3.843, 3.765, 24.276], [3.606, 0.224, 20.623], [5.593, 9.34, 22.46], [3.481, 4.369, 17.858], [7.397, 0.278, 20.668], [7.403, 5.282, 20.501], [0.342, 1.325, 24.228], [7.803, 2.576, 19.124], [9.153, 6.553, 20.054], [2.092, 2.619, 23.853], [3.747, 6.126, 16.794], [7.341, 9.016, 24.278], [0.339, 9.017, 24.278], [0.285, 7.884, 20.539], [9.225, 4.991, 18.532], [1.933, 6.619, 20.164], [2.091, 7.87, 23.854], [3.843, 9.014, 24.277], [0.342, 3.768, 24.28], [9.056, 10.447, 15.148], [7.342, 1.325, 24.227], [2.61, 3.288, 19.396], [3.841, 1.323, 24.222], [2.092, 4.092, 22.464], [9.091, 1.371, 22.27], [5.592, 7.868, 23.85], [9.091, 7.869, 23.85], [0.662, 9.566, 17.046], [8.175, 1.544, 14.293], [1.779, 5.588, 18.387], [-0.157, 5.258, 14.483], [5.778, 6.934, 16.31], [6.982, 8.989, 17.25], [5.289, 4.55, 18.79], [2.762, 10.315, 13.35], [4.472, 2.218, 14.838], [6.167, 3.092, 14.004], [3.891, 0.464, 15.521], [6.748, 6.42, 18.145], [5.442, 0.183, 18.227], [1.053, 1.468, 16.344], [1.729, 3.408, 16.978], [6.41, 1.097, 15.479], [5.508, 10.063, 16.278], [9.249, 7.195, 13.072], [7.154, 4.136, 16.283], [5.522, 5.574, 14.714], [5.875, 8.816, 15.004], [4.085, 8.83, 16.985], [2.144, 7.716, 16.319], [9.092, 8.636, 16.65], [9.823, 7.612, 18.325]]}, "run_times": ["melt and quench of 2 cells with the learned potential PET-MAD, 64 runs (169 atoms): 2,095 to 5,695 s each on 4 vCPUs (AMD EPYC, Intel Xeon).", "r²SCAN relaxation, 127 runs (169 atoms): 546 to 6,864 s each on 16 vCPUs (AMD EPYC, Intel Xeon).", "HSE06 single point, 4 runs (169 atoms): 672 to 1,962 s each on 16 vCPUs (AMD EPYC, Intel Xeon).", "r²SCAN relaxation, with no result as it passed its time limit: 21,604 s on 16 vCPUs (Intel Xeon)."]}